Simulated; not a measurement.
{"formula": "Na3SbS4", "space_group": "P-42_1c", "property": "the electronic and static permittivities, Born charges and optical vibrations at Γ", "method": {"name": "the dielectric response, starting from the crystal as relaxed in LDA", "program": "our DFT code", "run_in": "LDA", "as_run": ["Our DFT code calculated the response to a field and the vibrations at Γ by perturbation theory in LDA, for the relaxed crystal. The k-mesh may be coarse for the vibrations. It wasn't refined further, since a small error in their forces would change the static permittivity by under 4%."], "by_quantity": ["birefringence: LDA, of the electrons alone, at long wavelengths; in size", "refractive index: LDA, of the electrons alone, at long wavelengths"], "in_general": "Perturbation theory gives the electronic permittivity and, except in most magnets, the Born charges. Where it can't take the ground state's functional, another stands in. Harmonic vibrations give the ions' part. Against measurements, r²SCAN's electronic permittivity was typically 5% off (HSE06's 2%), at worst 31% high or 66% low, and the top frequency 3%. Across 120 crystals, r²SCAN's static permittivity was typically 4% off below 20, and 21% above. Our DFT code gives the electrons' response and force constants. A repeat uses VASP. Our own scripts take slopes where runs give only forces or Berry phases, impose symmetry and sum rules, find the modes, and apply Gonze and Lee's formulas."}, "notes": ["Our DFT code calculated the response to a field and the vibrations at Γ by perturbation theory in LDA, for the relaxed crystal. The k-mesh may be coarse for the vibrations. It wasn't refined further, since a small error in their forces would change the static permittivity by under 4%."], "structure": {"cell": {"a": 6.95, "c": 7.073}, "sites": [["Na", "2a", 0, 0, 0], ["Na", "4d", 0, 0.5, 0.0578], ["Sb", "2b", 0, 0, 0.5], ["S", "8e", 0.1785, 0.2113, 0.3112]], "relaxed_in": "LDA", "starting_structure": "a measured one from the Crystallography Open Database"}, "values": {"electronic_permittivity": 5.35, "static_permittivity": 12.3, "refractive_index": 2.313, "birefringence": 0.014, "lowest_optical_vibration_at_Γ_in_cm⁻¹": 29, "highest_vibration_at_Γ_without_the_longitudinal_shift_in_cm⁻¹": 384, "highest_vibration_at_Γ_with_the_longitudinal_shift_in_cm⁻¹": 391}, "notes_on_the_results": {"notes": ["Electronic permittivity ε∞, with the ions held: 5.37 in the plane of a and b and 5.31 along c, with a mean of 5.35. Well below the gap and above the vibrations, the mean gives a refractive index of 2.313, and the birefringence is 0.014, with the lower index for a field along c.", "Born charges in e, as means over directions: Na1 +1.26, Na2 +1.20, Sb +3.12, S −1.70 (principal values −2.09, −1.53 and −1.47).", "Static permittivity, with the ions free and the cell held: 12.6 in the plane of a and b and 11.8 along c, with a mean of 12.3. Of the 6.99 that the ions add to the mean, 1.88 comes from the vibration at 69 cm⁻¹ (kinetic energy 73% Na, 15% Sb and 12% S), 1.46 from that at 200 cm⁻¹ (53% S and 45% Na) and 0.81 from that at 80 cm⁻¹ (81% Na and 12% Sb). The polar vibrations' mean frequency, weighted by what each adds and taken over inverse squares, is 98 cm⁻¹.", "Optical vibrations at Γ, without the longitudinal shift, run from 29 to 384 cm⁻¹, and number 45. The lowest one's kinetic energy is 61% Na and 37% S, and the highest one's 72% S and 26% Sb. With the field that a long polar wave brings, the highest frequency in any direction is 391 cm⁻¹."]}, "run_times": {"this_calculation": ["Our DFT code, LDA DFPT Γ-point phonons, permittivity and Born charges with their ground state (16 atoms, 48 k-points, further k-points of its own for the field's response): 35 s on 16 vCPUs (Intel Xeon)."]}}